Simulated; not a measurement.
{"formula": "PbF2", "space_group": "Fm-3m", "property": "sound speeds, the Debye temperature, and rough estimates of the thermal conductivity", "method": {"name": "Christoffel's equation for sound, starting from the crystal as relaxed in vdW-DF3-opt2", "program": "VASP 6.6.1", "run_in": "vdW-DF3-opt2", "by_quantity": ["Debye temperature, longitudinal speed of sound, transverse speed of sound: vdW-DF3-opt2, from the elastic constants"], "in_general": "The elastic constants, from strained cells in the ground state's own method, give the speeds and the Debye temperature. Cahill's model gives the conductivity of a glass, and Slack's formula a rough one for the crystal, with no scattering calculated and the anharmonicity guessed from Poisson's ratio. In our test on 51 measured crystals, with r²SCAN's elastic constants, Slack's was typically off by a factor of 2.6, either way. The ground state's own program gives the stresses. Our own scripts fit the elastic constants to them, and apply the published formulas."}, "values": {"longitudinal_sound_speed_of_a_polycrystal_in_km/s": 3.66, "shear_sound_speed_of_a_polycrystal_in_km/s": 1.72, "Debye_mean_of_the_sound_speeds_in_km/s": 1.94, "highest_sound_speed_in_any_direction_in_km/s": 3.72, "lowest_sound_speed_in_any_direction_in_km/s": 1.66, "acoustic_impedance_of_a_polycrystal_in_MRayl": 28.4, "Debye_temperature_from_the_elastic_constants_in_K": 222, "least_lattice_thermal_conductivity_at_300_K_by_Cahill's_model_in_W/(m_K)": 0.56, "lattice_thermal_conductivity_at_300_K_by_Slack's_formula_in_W/(m_K)": 2.3}, "structure": {"cell": {"a": 5.937}, "sites": [["Pb", "4a", 0, 0, 0], ["F", "8c", 0.25, 0.25, 0.25]], "relaxed_in": "vdW-DF3-opt2", "starting_structure": "a measured one from the Crystallography Open Database"}, "notes_on_the_results": {"notes": ["Sound, from the elastic constants by VASP's vdW-DF3-opt2: in a polycrystal 3.66 km/s lengthwise and 1.72 in shear, from a bulk modulus of 73.2 GPa, a shear modulus of 23.1 GPa and a density of 7.78 g/cm³. Its acoustic impedance is 28.4 MRayl.", "The three waves' speeds in km/s are 3.72, 1.66 and 1.66 along a. Over all directions they range from 1.66 to 3.72.", "Debye temperature: 222 K, from a mean speed of 1.94 km/s, which is over the single crystal's directions and weights the slowest waves most.", "Cahill's model gives 0.56 W/(m K) at 300 K for the conductivity that its lattice would have as a glass, which is roughly the least that it could have.", "Slack's formula gives 2.3 W/(m K) at 300 K, for 3 atoms in the primitive cell and a Grüneisen parameter of 2.20, which is only guessed from Poisson's ratio, 0.36. No scattering of phonons was calculated."]}, "run_times": {"this_calculation": ["The learned potential PET-OMat, finite-difference Hessian to precondition DFT's relaxation, 2 runs (3 atoms): 9 s each on 4 vCPUs (AMD EPYC).", "VASP, vdW-DF3-opt2 relaxation in a fixed cell for the elastic constants, 2 runs (3 atoms, 7×7×7 k-mesh, 2 steps): 41 to 46 s each on 16 vCPUs.", "Together these used 24 vCPU-minutes."]}}